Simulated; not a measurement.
{"formula": "Rb3NaCa2F9", "space_group": "P-3m1", "property": "electric field gradients and quadrupole couplings", "method": {"name": "r²SCAN", "program": "dft", "known_error": "In our tests on 74 crystals, none a known magnet or with a U, 83 quadrupole couplings lay typically 10% from the measured ones, but small ones can be far off, and in four salts with nearly degenerate d orbitals Fe's Mössbauer splittings were mostly 1.6 to 3 times too large."}, "notes": ["The gradients are for atoms at rest. Vzz is the tensor's principal value of largest size. A coupling is the size of eQVzz/h, for the isotope's tabulated quadrupole moment Q (Stone, IAEA, INDC(NDS)-0833, 2021). A site's number counts its element's sites in the structure's order.", "The gradients are those of the magnetic state, whose order, uneven filling of the orbitals or slight distortion can give a site a gradient or an asymmetry that the structure's symmetry forbids. Where it makes a site's atoms differ, the largest is given. An NQR line leaves out the hyperfine field of that order, which would split it.", "The remaining notes are on the crystal's structure and ground state.", "r²SCAN can give a metal moments that are too large, or that the real one lacks, and can choose the wrong order."], "caution": "Some of these results are doubtful; see the notes after them.", "structure": {"cell": {"a": 6.251, "c": 7.758}, "sites": [["Rb", "1a", 0, 0, 0], ["Rb", "2d", "1/3", "2/3", 0.3471], ["Na", "1b", 0, 0, 0.5], ["Ca", "2d", "1/3", "2/3", 0.8359], ["F", "3e", 0.5, 0, 0], ["F", "6i", 0.1681, 0.8319, 0.6666]], "relaxed_in": "r²SCAN", "starting_structure": "a calculated one from the Alexandria database"}, "values": {"sites": {"Rb1": {"Vzz_1e21_V_per_m2": -0.78, "asymmetry": 0.0, "isotope": "87Rb", "quadrupole_coupling_size_MHz": 2.52, "highest_NQR_line_MHz": 1.26}, "Rb2": {"Vzz_1e21_V_per_m2": 0.66, "asymmetry": 0.0, "isotope": "87Rb", "quadrupole_coupling_size_MHz": 2.12, "highest_NQR_line_MHz": 1.06}, "Na": {"Vzz_1e21_V_per_m2": -0.03}, "Ca": {"Vzz_1e21_V_per_m2": -0.34, "asymmetry": 0.0, "isotope": "43Ca", "quadrupole_coupling_size_MHz": 0.332, "highest_NQR_line_MHz": 0.071}, "F1": {"Vzz_1e21_V_per_m2": -0.63, "asymmetry": 0.73}, "F2": {"Vzz_1e21_V_per_m2": -4.05, "asymmetry": 0.15}}}, "ground_state": {"method": "r²SCAN", "program": "dft", "energy_above_hull_meV_per_atom": 59, "magnetic_order": "ferromagnetic", "kind_of_order_is_decided_in_this_method": false}, "notes_on_the_results": {"notes": ["At Rb1, Rb2, Ca, F1 and F2, a coarser mesh of k-points may change the gradient by up to a quarter, or by 0.04 × 10²¹ V/m² where it is small.", "At Na the asymmetry comes out as 0.00, with Vzz along c, and 23Na's coupling and highest NQR line as 0.07 and 0.035 MHz. Only Vzz is given as a value, and it shows only that the gradient is near zero, since in a metal so small a one may be mostly the k-mesh's noise.", "The remaining notes are on the crystal's structure and ground state.", "The magnetic order is undecided, since the lowest states are too close to rank with confidence.", "The ground state's Fermi level lies less than 0.1 eV below a gap of about 7.5 eV, with 1 hole between them for every 15 atoms. The crystal's carriers and moments are those of holes in its anions' p bands. A functional without exact exchange spreads such holes too far, and so can a hybrid on the same symmetric structure. A real crystal would probably trap them, on single anions or in bonds between two, and not be a magnetic metal."]}, "run_times": {"this_property": ["r²SCAN single point with electric field gradients, 2 runs (15 atoms, spin-polarised): 40 s (448 k-points) and 63 s (800 k-points) on 16 vCPUs (Intel Xeon)."]}}